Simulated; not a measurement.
{"formula": "SrMg2CrN4", "space_group": "Pmn2_1", "property": "relaxed structure and formation energy", "method": {"name": "r²SCAN", "program": "dft", "known_error": "On compounds other than oxides and halides in our tests, it missed measured formation enthalpies by 0.06 eV per atom and volumes by 1.6% on average. Its competing phases and elements may have used any of our builds. Put on one zero, their energies agreed within 0.13 meV per atom in nine of ten, but about one magnetic run in fifty ended in another state."}, "notes": ["A learned potential took the relaxation's first steps, and DFT finished it. No distortion of lower symmetry was looked for, except any that an order of spins or orbitals brings, so the crystal may be unstable against one.", "The hull is built from a list of measured and predicted phases of these elements, in the same method. Most of those were relaxed by a learned potential and then loosely by DFT, which in a few left the potential's cell as it was.", "In our tests the cohesive energies of 22 transition metals missed by 0.4 eV per atom on average, and a compound carries its elements' errors in proportion.", "A label such as N1 counts that element's sites, in the structure's order.", "Our list of phases has no other structure of this formula, so none was compared.", "The gap in r²SCAN is typically 20 to 30% too narrow, by our tests."], "values": {"formation_energy_eV_per_atom": -0.904, "energy_above_hull_meV_per_atom": 43, "cohesive_energy_eV_per_atom": 4.39, "band_gap_eV": 1.87, "gap_is_direct": false, "least_direct_gap_eV": 1.99, "density_g_per_cm3": 3.72, "volume_Å3_per_atom": 13.64, "magnetic_order": "none", "dimensions_of_bonding": 3, "is_polar": true, "nearest_neighbours_Å": {"Cr–N": 1.72, "Mg–N": 2.07, "Sr–N": 2.48}, "neighbours": {"Sr": "5 N at 2.48 to 2.77 Å [distorted SrN₅ trigonal bipyramid; 1 more N at 3.36 Å]", "Mg": "4 N (2 at 2.07, 1 at 2.12 and 1 at 2.14 Å) [MgN₄ tetrahedron, angles 101 to 126°]", "Cr": "4 N (2 at 1.72, 1 at 1.74 and 1 at 1.78 Å) [CrN₄ tetrahedron]", "N1": "1 Cr at 1.78 Å, 2 Mg at 2.14 Å and 2 Sr at 2.64 and 2.77 Å", "N2": "1 Cr at 1.74 Å, 2 Mg at 2.12 Å and 1 Sr at 2.51 Å", "N3": "1 Cr at 1.72 Å, 2 Mg at 2.07 Å and 1 Sr at 2.48 Å"}, "shortest_distances_of_other_pairs_Å": {"Mg–Cr": 3.16, "Sr–Cr": 3.26, "Mg–Mg": 3.28, "Sr–Mg": 3.3}, "lowest_mixture_of_other_formulas": [{"formula": "Mg3CrN4", "space_group": "Pmn2_1", "share_of_atoms": 0.6, "formation_energy_eV_per_atom": -0.878, "structure_is_from": "Alexandria"}, {"formula": "Sr5Cr2N7", "space_group": "P-1", "share_of_atoms": 0.35, "formation_energy_eV_per_atom": -1.092, "structure_is_by_analogy": true}, {"formula": "Mg3N2", "space_group": "Ia-3", "share_of_atoms": 0.042, "formation_energy_eV_per_atom": -0.922, "structure_is_from": "the Materials Project"}, {"formula": "N2", "space_group": "Pa-3", "share_of_atoms": 0.008, "formation_energy_eV_per_atom": -0.016, "structure_is_from": "the Materials Project"}], "energy_above_that_mixture_meV_per_atom": 43}, "structure": {"cell": {"a": 7.235, "b": 5.597, "c": 5.391}, "sites": [["Sr", "2a", 0, 0.1592, 0], ["Mg", "4b", 0.2433, 0.333, 0.4862], ["Cr", "2a", 0, 0.8011, 0.4772], ["N", "2a", 0, 0.1175, 0.512], ["N", "2a", 0, 0.739, 0.1604], ["N", "4b", 0.1924, 0.6755, 0.6116]], "relaxed_in": "r²SCAN", "before_relaxation": {"source": "a calculated one from the Alexandria database", "space_group": "Pmn2_1", "cell": {"a": 7.243, "b": 5.69, "c": 5.443}, "sites": [["Sr", "2a", 0, 0.1527, 0], ["Mg", "4b", 0.2427, 0.3352, 0.4856], ["Cr", "2a", 0, 0.8018, 0.4771], ["N", "2a", 0, 0.1167, 0.5132], ["N", "2a", 0, 0.7402, 0.1602], ["N", "4b", 0.1942, 0.6758, 0.6111]]}}, "notes_on_the_results": {"notes": ["Through its 5 N, Sr shares edges with 2 Mg and 1 Cr, and corners with 2 Sr (Sr–N–Sr 170°), 6 Mg and 3 Cr. Through its 4 N, Mg shares an edge with 1 Sr, and corners with 3 Sr, 4 Mg (Mg–N–Mg 105 to 122°) and 4 Cr. Through its 4 N, Cr shares an edge with 1 Sr, and corners with 3 Sr and 8 Mg.", "The formation energy is relative to fcc Sr (ferromagnetic in r²SCAN, unlike the real metal; the moments lower that metal by about 8 meV per Sr atom), hcp Mg, antiferromagnetic bcc Cr and N₂ molecules.", "No moments survive from a start with parallel spins.", "The band gap is indirect, from the zone-boundary point k = (0, 0.5, 0) to a point near k = (0.46, 0.37, 0.47). The least direct gap lies at the zone-boundary point k = (0, 0.5, 0). Here k is in the reciprocal axes of the conventional cell."]}, "run_times": {"relaxation_and_ground_state": ["The learned potential PET-OMat, first guess at the structure, which DFT may not use (16 atoms): 11 s on 4 vCPUs (AMD EPYC).", "r²SCAN single point, 2 runs (16 atoms): 33 s (48 k-points, spin-polarised) and 36 s (200 k-points) on 4 vCPUs (AMD EPYC).", "r²SCAN relaxation (16 atoms, 48 k-points, 5 steps): 28 s on 4 vCPUs (AMD EPYC).", "r²SCAN single point with band energies (16 atoms, 48 k-points, bands at 73 k-points): 11 s on 16 vCPUs (AMD EPYC).", "r²SCAN single point with band energies, 2 runs (16 atoms, 48 k-points): 19 s (bands at 10 k-points) and 24 s (bands at 32 k-points) on 4 vCPUs (AMD EPYC).", "Together these used 13 vCPU-minutes."]}}